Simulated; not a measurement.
{"formula": "HfZr4TiSi4", "space_group": "P4/m", "property": "surface energy and work function", "of": {"face": "(1 0 0)", "terminations": ["Hf, with Si at 0.87 Å beneath it as cut", "Si, with Zr at 0.35 Å, Zr at 1.41 Å, Si at 1.75 Å and Ti at 2.61 Å beneath it as cut"]}, "method": {"name": "r²SCAN on a slab", "program": "dft", "known_error": "In our r²SCAN tests on four faces of Fe and Ni, work functions were 0.25 to 1.0 eV too low, and Fe's mean surface energy matched measurement; other magnets' are untested."}, "notes": ["The slab was started in the crystal's magnetic order, and no other was tried at the face.", "The surface stress is rough: in our test on one face of a metal, it went from 0.8 to 1.9 N/m with the mesh and the thickness.", "The moments are sizes, for each element's outermost atoms, however deep those lie. Each is within a sphere whose radius is about 0.4 of its atom's shortest bond, so a change in that bond at the face changes the value by that alone.", "The slab's two sides differ, so its energy and stress are their means, and any pair of numbers is in the order of the terminations.", "The slab is bare and stoichiometric. A learned potential (PET-OMat) chose its cut and starting positions, from which r²SCAN relaxed it, with its middle held. A reconstruction may have been missed, and no other thickness was tried.", "The values leave out spin–orbit coupling.", "The remaining notes are on the crystal's structure and ground state.", "r²SCAN can give a metal moments that are too large, or that the real one lacks, and can choose the wrong order."], "values": {"mean_surface_energy_J_per_m2": 2.2, "work_function_eV": [3.31, 3.94], "mean_tensile_surface_stress_averaged_over_directions_N_per_m": 1.7, "outer_atoms_move_out_from_slab_middle_A": [{"Hf": -0.12}, {"Si": -0.14}], "moment_within_spheres_of_topmost_atoms_μB": [{"Ti": 0.7}, {"Ti": 0.57}], "their_moment_within_spheres_in_the_crystal_μB": [{"Ti": 0.84}, {"Ti": 0.84}]}, "structure": {"cell": {"a": 6.968, "c": 3.737}, "sites": [["Hf", "1a", 0, 0, 0], ["Zr", "4k", 0.1755, 0.3283, 0.5], ["Ti", "1c", 0.5, 0.5, 0], ["Si", "4j", 0.1252, 0.623, 0]], "relaxed_in": "r²SCAN", "starting_structure": "a calculated one, made by putting other elements into a structure from the Materials Project or the Crystallography Open Database and relaxing it with the learned potential PET-OMat", "slab": {"atoms": 40, "thickness_A": 13.9, "surface_cell": {"a": 6.97, "b": 7.47, "gamma": 90.0}}}, "ground_state": {"method": "r²SCAN", "program": "dft", "energy_above_hull_meV_per_atom": 15, "magnetic_order": "antiferromagnetic"}, "notes_on_the_results": {"notes": ["The cut breaks 15.4 Hf–Zr (3.20 Å), 15.4 Zr–Si (2.83 Å), 11.5 Zr–Zr (3.42 to 3.67 Å), 7.7 Hf–Si (2.77 Å) and 3.8 Si–Si (2.45 Å) bonds per nm², for the two new faces together.", "Another cut of this face gives 2.19 J/m²."]}, "run_times": {"this_property": ["The learned potential PET-OMat, first guess at the structure, which DFT may not use (20 atoms): 13 s on 4 vCPUs (AMD EPYC).", "The learned potential PET-OMat, screening and relaxations of candidate slabs, 5 runs: from 53 s (at most 96 atoms, 1 face) to 2.5 min (at most 96 atoms, 8 faces) on 16 vCPUs (AMD EPYC), summing to 9.2 min.", "r²SCAN relaxation in a fixed cell, 6 runs (spin-polarised, cell with vacuum): from 5.3 min (40 atoms, 30 k-points, 5 steps) to 14 min (60 atoms, 20 k-points, 6 steps) on 16 vCPUs (Intel Xeon), summing to 52 min.", "r²SCAN relaxation in a fixed cell (80 atoms, 15 k-points, spin-polarised, cell with vacuum, 5 steps): 14 s on one H100 GPU.", "r²SCAN single point, 6 runs (spin-polarised): from 2.4 min (20 atoms, 672 k-points) to 9.8 min (60 atoms, 48 k-points, cell with vacuum) on 16 vCPUs, summing to 35 min.", "r²SCAN single point, 3 runs (spin-polarised): from 9 s (20 atoms, 624 k-points) to 13 s (80 atoms, 32 k-points, cell with vacuum) on one H100 GPU, summing to 32 s.", "Together these used 26 vCPU-hours and 46 s of an H100.", "These runs were for 5 cuts of its faces together."]}}